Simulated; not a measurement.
{"formula": "Pb2(SO4)F2", "space_group": "C2/c", "property": "surface energy and band edges", "of": {"face": "(0 0 1)", "termination": "Pb, with O at 0.26 Å beneath it as cut"}, "method": {"name": "r²SCAN on a slab, with HSE06 for the band edges that are marked so", "program": "dft", "known_error": "In our tests on ten faces, ionisation energies were on average 0.4 eV off in HSE06 and 0.8 in r²SCAN, and up to 1.1 and 1.7 too low (MgO), and seven faces' affinities 0.3 and 0.4 eV off on average, and up to 0.9 and 1.2; the surface energy is untested."}, "notes": ["The cut breaks 12.6 Pb–O (2.54 to 2.84 Å) and 6.3 Pb–F (2.53 Å) bonds per nm², for the two new faces together.", "The slab is bare and stoichiometric. A learned potential (PET-OMat) chose its cut and starting positions, from which r²SCAN relaxed it, with its middle held. A reconstruction may have been missed.", "The remaining notes are on the crystal's structure and ground state.", "The gap in r²SCAN is typically 20 to 30% too narrow, by our tests.", "With spin–orbit coupling a gap in r²SCAN is usually too narrow, so it needn't be nearer the real one than the gap without."], "values": {"surface_energy_J_per_m2": 0.32, "ionisation_energy_eV": 5.85, "electron_affinity_eV": 1.6, "ionisation_energy_hse06_eV": 6.36, "electron_affinity_hse06_eV": 1.3, "gap_at_face_eV": 4.25, "tensile_surface_stress_averaged_over_directions_N_per_m": 0.2, "outer_atoms_move_out_from_slab_middle_A": {"Pb": -0.23}}, "structure": {"cell": {"a": 14.317, "b": 4.434, "c": 8.643, "beta": 107.91}, "sites": [["Pb", "8f", 0.155, -0.0118, 0.0765], ["S", "4e", 0, 0.5463, 0.25], ["O", "8f", -0.0054, 0.2562, 0.6077], ["O", "8f", 0.0899, 0.3609, 0.2874], ["F", "8f", 0.2471, 0.4677, 0.1209]], "relaxed_in": "r²SCAN", "starting_structure": "a measured one from the Crystallography Open Database", "slab": {"atoms": 54, "thickness_A": 24.7, "surface_cell": {"a": 4.43, "b": 7.49, "gamma": 107.2}}}, "ground_state": {"method": "r²SCAN", "program": "dft", "energy_above_hull_meV_per_atom": 0, "magnetic_order": "none"}, "notes_on_the_results": {"notes": ["The values leave out spin–orbit coupling, which takes the crystal's gap from 4.25 to 3.73 eV, and can move both band edges."]}, "run_times": {"this_property": ["The learned potential PET-OMat, first guess at the structure, which DFT may not use (18 atoms): 8 s on 4 vCPUs (AMD EPYC).", "The learned potential PET-OMat, screening and relaxations of candidate slabs, 3 runs (at most 128 atoms): from 63 s (1 face) to 6.7 min (13 faces) on 16 vCPUs (AMD EPYC), summing to 9.3 min.", "r²SCAN relaxation in a fixed cell, 8 runs (cell with vacuum): from 19 s (36 atoms, 8 k-points, 7 steps) to 1.8 min (108 atoms, 4 k-points, 9 steps) on 16 vCPUs, summing to 7.1 min.", "r²SCAN single point, 10 runs (cell with vacuum): from 15 s (54 atoms, 15 k-points) to 1.9 min (108 atoms, 9 k-points) on 16 vCPUs, summing to 6.2 min.", "r²SCAN single point, 5 runs: from 20 s (18 atoms, 60 k-points) to 46 s (36 atoms, 6 k-points, cell with vacuum) on 4 vCPUs (Intel Xeon), summing to 2.5 min.", "r²SCAN single point with band energies, 4 runs (cell with vacuum): from 53 s (54 atoms, 15 k-points, bands at 26 k-points) to 2.2 min (108 atoms, 9 k-points, bands at 14 k-points) on 16 vCPUs (Intel Xeon), summing to 5.8 min.", "r²SCAN single point with band energies, 2 runs (18 atoms, bands at 1 k-point): 17 s (30 k-points) and 18 s (36 k-points) on 4 vCPUs (Intel Xeon).", "HSE06 single point with band energies (18 atoms, 30 k-points, bands at 3 k-points): 33 s on 16 vCPUs (Intel Xeon).", "HSE06 single point, 4 runs (cell with vacuum): from 57 s (36 atoms, 6 k-points) to 3.4 min (72 atoms, 4 k-points) on 16 vCPUs (Intel Xeon), summing to 7.6 min.", "Together these used 10 vCPU-hours.", "These runs were for 4 cuts of its faces together."]}}